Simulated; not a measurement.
{"formula": "IrSi3", "space_group": "P6_3mc", "property": "relaxed structure and ground state", "method": {"name": "B3LYP", "program": "dft", "in_general": "The crystal is relaxed with density functional theory in a plane-wave PAW code, using B3LYP, a hybrid functional that was fitted to molecules, with a fifth of exact exchange, with spin. DFT starts from a learned potential's guess (PET-MAD or PET-OMat) where that lies near the starting structure, and from the starting structure too where the guess goes far. A few collinear magnetic orders are tried wherever a moment survives, and the relaxation keeps the starting symmetry unless such an order lowers it. All this is at 0 K, for perfectly ordered crystals, without zero-point energy, spin–orbit coupling, a Hubbard U or long-range dispersion forces. Here r²SCAN relaxes each crystal first and searches its magnetic orders. B3LYP then relaxes it again on a coarser k-mesh, and its energy is corrected to the usual mesh by the change that r²SCAN shows between the two. In HSE06, where we tested it, that leaves an error of about 2 meV per atom in an insulator, and up to 20 in a metal. Where both functionals give a crystal no moments and a gap of over 0.15 eV, and r²SCAN shows that the coarser mesh displaces its structure, that is corrected in the same way."}, "notes": ["B3LYP began from r²SCAN's result, and ran on a coarser k-mesh. Its energy is corrected to the usual mesh by the change that r²SCAN shows between the two, which in a metal leaves it uncertain by 5 to 20 meV per atom."], "structure": {"cell": {"a": 4.788, "c": 6.602}, "sites": [["Ir", "2b", "1/3", "2/3", 0], ["Si", "6c", 0.1663, 0.8337, 0.3098]], "relaxed_in": "B3LYP", "starting_structure": "a calculated one from the Materials Project", "before_relaxation": {"space_group": "P6_3mc", "cell": {"a": 4.778, "c": 6.423}, "sites": [["Ir", "2b", "1/3", "2/3", 0], ["Si", "6c", 0.1673, 0.8327, 0.3268]]}}, "values": {"volume_Å3_per_atom": 16.38, "density_g_per_cm3": 7.01, "formation_energy_eV_per_atom": 0.245, "band_gap_eV": 0.0, "magnetic_order": "none"}, "notes_on_the_results": {"notes": ["Relaxed IrSi₃: space group P6_3mc, 8 atoms in the primitive cell, 16.38 Å³ per atom, 7.01 g/cm³", "Neighbours: Ir has 9 Si (3 at 2.47 and 6 at 2.70 Å). Si has 4 Si (2 at 2.39 and 2 at 2.40 Å) and 3 Ir (1 at 2.47 and 2 at 2.70 Å).", "Formation energy: 0.245 eV per atom, from fcc Ir (space group Fm-3m) and Si (space group Fd-3m).", "Magnetism: no moments. No lower state with moments came from a search in r²SCAN, or from a start with high spins in B3LYP.", "r²SCAN had relaxed the crystal to 15.47 Å³ per atom.", "Band gap (B3LYP): none, so it is a metal."]}, "run_times": {"this_calculation": ["The learned potential PET-MAD, first guess at the structure, which DFT may not use (8 atoms): 11 s on 4 vCPUs (Intel Xeon).", "r²SCAN single point, 8 runs (8 atoms): from 4 s (108 k-points) to 10 s (968 k-points) on 4 vCPUs (AMD EPYC), summing to 61 s.", "r²SCAN single point, 4 runs (16 atoms, 192 k-points, spin-polarised, light settings): 12 to 15 s each on 16 vCPUs, summing to 52 s.", "r²SCAN relaxation (8 atoms, 384 k-points, 5 steps): 10 s on 4 vCPUs (AMD EPYC).", "r²SCAN relaxation (8 atoms, 968 k-points, 5 steps): 7 s on 16 vCPUs (AMD EPYC).", "B3LYP single point, 3 runs (8 atoms, 108 k-points): from 50 s to 63 s (spin-polarised) on 16 vCPUs, summing to 2.7 min.", "B3LYP relaxation (8 atoms, 108 k-points, 7 steps): 1.8 min on 16 vCPUs (AMD EPYC).", "Together these used 93 vCPU-minutes."]}}